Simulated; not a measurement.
{"formula": "TiCu5Zn4", "space_group": "P4/mmm", "property": "altermagnetism and spin splitting", "method": {"name": "r²SCAN", "program": "dft", "known_error": "Its classing of a given order agreed with a second analysis for all 137 antiferromagnets in our tests, so it is as sure as the calculated order and structure."}, "notes": ["The remaining notes are on the crystal's structure and ground state.", "r²SCAN can give a metal moments that are too large, or that the real one lacks, and can choose the wrong order."], "caution": "The crystal's structure or ground state is in some doubt; see the notes after the results.", "values": {"is_altermagnet": false, "largest_spin_moment_within_a_sphere_μB": 0.64}, "structure": {"cell": {"a": 2.851, "c": 15.75}, "sites": [["Ti", "1a", 0, 0, 0], ["Cu", "1d", 0.5, 0.5, 0.5], ["Cu", "2h", 0.5, 0.5, 0.1126], ["Cu", "2h", 0.5, 0.5, 0.306], ["Zn", "2g", 0, 0, 0.208], ["Zn", "2g", 0, 0, 0.4031]], "relaxed_in": "r²SCAN", "starting_structure": "a calculated one from the Alexandria database"}, "ground_state": {"method": "r²SCAN", "program": "dft", "energy_above_hull_meV_per_atom": 31, "magnetic_order": "antiferromagnetic", "kind_of_order_is_decided_in_this_method": false}, "notes_on_the_results": {"notes": ["In the calculated order, spins are parallel out to 15.36 Å, and opposed in all of the Ti–Ti pairs at 15.75 Å and in all at 16.01 Å. The real crystal's pattern can be another.", "It isn't an altermagnet, since a translation takes one spin's atoms to the other's, which makes the two spins' bands the same at every k-point. None of the orders that were searched is one.", "The remaining notes are on the crystal's structure and ground state.", "The magnetic order is undecided, since the lowest states are too close to rank with confidence."]}}